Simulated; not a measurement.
{"material": "amorphous SiO₂/largely crystalline HfO₂ with an oxide layer of 75% Ge and 25% Y", "family": "dipole layers between amorphous silica and largely crystalline hafnia", "design": {"dopant": "Ge", "codopant": "Y", "share": 25}, "added_cations_1e14_per_cm2": {"Ge": 5.44, "Y": 1.81}, "method": "Learned potentials made this structure. NEP89 quenched the two films, and PET-MAD relaxed them, and then, with every mass set to 25 u, melted the middle of the stack at 5000 K, held it at 3200 K for 4.5 ps, cooled it to 1400 K in 9 ps and then to 100 K, and relaxed it. r²SCAN at 500 eV (PAW, Γ point, dipole correction) then relaxed it for up to 12 steps, towards 0.12 eV/Å. Atoms tagged 0 stayed where the potentials put them, and those tagged 2 moved as one body. The undoped stacks' and crystalline oxides' values were calculated beforehand in the DFT code, with the same PAW files. A threshold shift is the vacuum step of a blank, which is the same stack with a layer of HfO₂, less this stack's.", "check_against_measurements": "This method missed its check: for six elements, differences between mean shifts were 0.32 V off, where 0.25 was allowed and predicting no change gives 0.44. That supports a large change's direction, and not its size. The other quantities are unchecked. No measured shift was compared for Ge. Measured with Y alone, in other stacks: −0.14 V for 0.1 nm of its oxide, and −0.22 V for 0.7 nm (Zheng et al., IEEE Transactions on Electron Devices, 2022).", "limits": "There is no silicon channel, gate metal or fixed charge, and the layer was put at the interface by hand. The potentials have no explicit long-range electrostatics. PET-MAD's energies favour large dipoles more than r²SCAN's do, so it probably exaggerates differences between layers. The slab's free faces can set its gap. The melt's height is fixed by an assumed volume for each oxide, which the added thickness mostly repeats.", "note": "This is one small glass. Its step scatters from glass to glass by 0.6 to 1.2 V, depending on the layer, so only the mean of many is a prediction. A state's shares are as the DFT code divides it among the atoms, and another division would give other shares.", "zero_of_the_shifts": "The blank only adds HfO₂ to HfO₂, which should shift nothing, yet its vacuum step lies 0.26 ± 0.05 V from that of the stack with no layer, for an unknown cause. So the zero of these shifts is unsure by about that much, and those from the blank were mostly more negative than the measured ones. This layer's mean shift is negative from the blank and positive from the stack with no layer, so the calculation doesn't show which way it moves a threshold.", "threshold_shift_of_all_cells_V": {"mean": -0.084, "standard_error": 0.071, "cells": 126, "mean_from_the_stack_with_no_layer": 0.177}, "r2SCAN": {"vacuum_step_hafnia_less_silica_eV": -1.457, "slab_gap_eV": 3.893, "highest_filled_state_shares": {"O": 0.94, "Si": 0.0, "Hf": 0.06, "Ge": 0.0, "Y": 0.0}, "lowest_empty_state_shares": {"O": 0.58, "Si": 0.01, "Hf": 0.16, "Ge": 0.21, "Y": 0.04}, "threshold_shift_V": 0.573, "largest_force_left_eV_per_angstrom": 0.087, "dopants": {"Ge": {"effective_coordination_number": 4.11, "oxygen_bond_angstrom": 1.769, "share_of_its_oxygens_on_Si": 0.14, "share_of_its_oxygens_on_Hf": 0.71}, "Y": {"effective_coordination_number": 4.9, "oxygen_bond_angstrom": 2.282, "share_of_its_oxygens_on_Si": 0.18, "share_of_its_oxygens_on_Hf": 0.82}}, "Si_O_Si_bridges": 45, "oxygens_on_one_Si": 6, "O_O_bonds": 0}, "structure_from_the_learned_potentials": {"cell_angstrom": [10.5, 10.5, 29.0], "elements": "O Si O O O O Si O O O Si O O Si O O Si Si Si O O Si O O O Si Si O Si O O O Si O O Si Si O O Si O Si O Si O O O O Si Si O O Si O O Si O O Si O O O O O O O Si O O O Si O O O Hf O O O O O Hf O O Hf O O Hf O O O Hf O O O Hf O O O Hf O Hf O O O O O O O O O O O Hf O O Hf Hf Hf O O Hf O O Hf Hf Hf Hf Hf Hf Hf O O O Hf Hf Hf O O O O O O Hf O O O O Ge O O O O Ge O O O O O Ge O O O Y Y Ge Ge Ge", "tags": "01001000101100110111010010110011010010011000100000010010000101110110111111221222111211221221211221211122211212222211212222212122211111112111121211111111111111111111111", "positions_angstrom": [[7.891, 5.193, 6.341], [9.197, 2.183, 10.714], [6.822, 0.282, 8.07], [1.609, 0.13, 8.021], [2.268, 1.174, 10.036], [0.536, 1.276, 5.899], [8.693, 3.921, 7.005], [8.406, 7.182, 8.042], [3.516, 9.405, 11.866], [0.491, 7.145, 7.934], [8.725, 4.968, 9.997], [7.896, 1.713, 9.858], [2.058, 3.404, 5.391], [9.74, 7.282, 8.98], [9.942, 6.011, 9.958], [6.886, 8.533, 9.794], [4.563, 2.6, 8.279], [2.33, 8.485, 11.319], [2.402, 5.591, 11.742], [7.351, 5.79, 10.238], [5.439, 8.671, 7.774], [9.888, 8.399, 11.675], [3.94, 5.146, 5.252], [1.858, 6.798, 5.661], [2.69, 5.521, 10.125], [4.308, 0.776, 5.95], [6.422, 7.105, 10.448], [0.867, 9.104, 11.724], [6.03, 9.64, 8.924], [7.02, 7.79, 5.868], [5.998, 9.937, 12.671], [4.394, 1.383, 11.856], [7.302, 1.797, 8.336], [9.662, 8.473, 10.04], [4.41, 7.724, 5.506], [0.564, 7.515, 6.338], [7.159, 8.745, 12.818], [9.622, 7.086, 5.71], [4.414, 2.258, 5.202], [3.222, 2.091, 10.956], [8.605, 9.229, 12.259], [1.221, 1.483, 8.823], [6.127, 2.892, 8.377], [3.434, 6.524, 5.988], [3.481, 4.89, 12.731], [3.928, 3.719, 7.325], [5.436, 10.142, 5.593], [4.317, 1.161, 7.542], [8.194, 6.815, 6.461], [3.628, 3.622, 5.736], [8.135, 2.38, 7.052], [2.381, 7.138, 12.198], [0.884, 2.815, 6.32], [3.536, 6.479, 7.598], [10.348, 1.762, 9.635], [1.424, 10.497, 6.399], [8.848, 4.271, 8.565], [2.868, 0.084, 5.663], [5.616, 8.594, 6.157], [9.006, 3.774, 11.017], [0.703, 9.109, 6.08], [6.539, 7.436, 12.053], [0.969, 4.921, 12.26], [5.106, 10.303, 10.041], [10.112, 3.799, 6.231], [4.012, 2.894, 9.775], [3.448, 6.696, 9.244], [1.507, 2.741, 7.836], [4.956, 6.752, 9.879], [9.811, 6.988, 12.494], [4.78, 10.353, 11.637], [2.656, 8.066, 9.752], [6.836, 4.908, 16.003], [2.872, 3.36, 19.434], [10.16, 0.686, 22.269], [8.412, 10.07, 21.982], [8.034, 8.976, 19.278], [6.66, 9.748, 23.794], [8.411, 7.347, 21.79], [8.408, 2.097, 21.782], [1.402, 5.087, 19.69], [9.227, 4.092, 13.731], [8.039, 2.58, 17.794], [4.909, 8.601, 23.371], [10.286, 6.202, 20.16], [9.969, 1.188, 20.109], [1.408, 8.603, 23.374], [1.408, 4.824, 21.984], [3.534, 0.003, 14.399], [4.909, 10.071, 21.979], [8.409, 3.348, 23.368], [0.171, 3.484, 19.674], [8.41, 4.822, 21.982], [1.775, 2.02, 17.475], [8.524, 6.984, 19.412], [3.16, 2.056, 23.738], [3.164, 7.307, 23.747], [4.944, 3.219, 17.797], [6.659, 5.936, 22.273], [3.284, 0.842, 19.923], [2.298, 0.798, 15.62], [1.237, 10.138, 18.757], [4.907, 4.823, 21.983], [6.656, 7.308, 23.742], [6.658, 2.056, 23.736], [3.199, 5.91, 20.185], [6.298, 0.755, 19.783], [4.905, 7.348, 21.787], [9.53, 0.371, 17.379], [4.907, 2.097, 21.782], [10.156, 2.054, 23.741], [1.409, 10.072, 21.982], [3.159, 0.686, 22.267], [1.406, 7.35, 21.792], [3.361, 8.548, 20.117], [8.688, 2.914, 19.761], [8.411, 8.6, 23.373], [2.256, 3.713, 13.758], [3.158, 9.749, 23.794], [1.406, 2.099, 21.784], [4.908, 3.348, 23.368], [10.161, 9.747, 23.798], [10.156, 7.305, 23.75], [3.03, 3.663, 17.209], [10.159, 5.938, 22.276], [1.34, 1.734, 19.475], [1.407, 3.35, 23.37], [6.661, 0.685, 22.266], [3.158, 5.938, 22.275], [7.511, 6.716, 15.64], [1.509, 5.095, 17.735], [6.869, 0.117, 16.978], [10.199, 7.867, 17.78], [6.702, 4.675, 17.982], [4.731, 7.189, 19.756], [4.868, 2.376, 19.652], [6.658, 4.496, 23.796], [6.65, 6.391, 20.122], [8.482, 4.848, 18.935], [4.993, 5.938, 18.083], [1.121, 9.611, 16.06], [10.158, 4.495, 23.798], [3.198, 9.629, 18.562], [3.157, 4.496, 23.798], [2.257, 2.688, 12.067], [9.352, 1.598, 12.232], [1.093, 5.206, 14.686], [0.121, 9.538, 17.511], [5.369, 7.556, 15.734], [3.339, 5.38, 15.969], [3.842, 0.172, 16.919], [9.442, 6.48, 15.072], [6.722, 9.914, 18.7], [3.108, 2.768, 15.365], [5.318, 8.869, 18.501], [7.219, 8.485, 14.414], [0.755, 2.096, 14.4], [6.561, 3.431, 19.849], [8.245, 1.268, 16.665], [8.425, 1.611, 14.964], [2.961, 7.782, 17.325], [7.602, 6.805, 17.572], [5.256, 9.779, 15.344], [1.041, 6.688, 16.313], [10.221, 5.579, 13.557], [9.617, 2.37, 13.817], [4.21, 6.688, 16.673]]}, "structure_after_r2SCAN": {"cell_angstrom": [10.5, 10.5, 29.0], "elements": "O Si O O O O Si O O O Si O O Si O O Si Si Si O O Si O O O Si Si O Si O O O Si O O Si Si O O Si O Si O Si O O O O Si Si O O Si O O Si O O Si O O O O O O O Si O O O Si O O O Hf O O O O O Hf O O Hf O O Hf O O O Hf O O O Hf O O O Hf O Hf O O O O O O O O O O O Hf O O Hf Hf Hf O O Hf O O Hf Hf Hf Hf Hf Hf Hf O O O Hf Hf Hf O O O O O O Hf O O O O Ge O O O O Ge O O O O O Ge O O O Y Y Ge Ge Ge", "tags": "01001000101100110111010010110011010010011000100000010010000101110110111111221222111211221221211221211122211212222211212222212122211111112111121211111111111111111111111", "positions_angstrom": [[7.891, 5.193, 6.341], [9.201, 2.215, 10.659], [6.822, 0.282, 8.07], [1.609, 0.13, 8.021], [2.236, 1.222, 10.071], [0.536, 1.276, 5.899], [8.693, 3.921, 7.005], [8.406, 7.182, 8.042], [3.555, 9.452, 11.799], [0.491, 7.145, 7.934], [8.662, 4.992, 9.98], [7.881, 1.708, 9.861], [2.058, 3.404, 5.391], [9.74, 7.282, 8.98], [9.873, 6.042, 9.989], [6.894, 8.562, 9.802], [4.563, 2.6, 8.279], [2.322, 8.653, 11.178], [2.354, 5.75, 11.589], [7.283, 5.803, 10.235], [5.439, 8.671, 7.774], [9.934, 8.616, 11.552], [3.94, 5.146, 5.252], [1.858, 6.798, 5.661], [2.62, 5.644, 9.989], [4.308, 0.776, 5.95], [6.411, 7.151, 10.48], [0.895, 9.354, 11.571], [6.03, 9.64, 8.924], [7.02, 7.79, 5.868], [6.027, 10.073, 12.569], [4.388, 1.473, 11.801], [7.302, 1.797, 8.336], [9.711, 8.553, 9.93], [4.41, 7.724, 5.506], [0.564, 7.515, 6.338], [7.235, 8.94, 12.701], [9.622, 7.086, 5.71], [4.414, 2.258, 5.202], [3.201, 2.184, 10.936], [8.632, 9.451, 12.066], [1.221, 1.483, 8.823], [6.127, 2.892, 8.377], [3.434, 6.524, 5.988], [3.504, 5.133, 12.544], [3.928, 3.719, 7.325], [5.436, 10.142, 5.593], [4.317, 1.161, 7.542], [8.194, 6.815, 6.461], [3.628, 3.622, 5.736], [8.135, 2.38, 7.052], [2.252, 7.295, 12.032], [0.884, 2.815, 6.32], [3.536, 6.479, 7.598], [10.315, 1.772, 9.56], [1.424, 10.497, 6.399], [8.848, 4.271, 8.565], [2.868, 0.084, 5.663], [5.616, 8.594, 6.157], [8.946, 3.789, 10.984], [0.703, 9.109, 6.08], [6.634, 7.543, 12.068], [0.955, 5.056, 12.127], [5.1, 10.369, 9.986], [10.112, 3.799, 6.231], [3.983, 2.949, 9.741], [3.451, 6.807, 9.196], [1.507, 2.741, 7.836], [4.918, 6.854, 9.94], [9.87, 7.226, 12.389], [4.773, 10.453, 11.573], [2.683, 8.212, 9.628], [6.915, 5.154, 15.744], [3.026, 3.649, 19.14], [10.321, 1.011, 21.957], [8.573, 10.394, 21.67], [8.138, 9.248, 18.994], [6.821, 10.072, 23.482], [8.572, 7.671, 21.478], [8.568, 2.421, 21.47], [1.562, 5.376, 19.397], [9.286, 4.312, 13.608], [8.159, 2.873, 17.526], [5.07, 8.925, 23.059], [10.45, 6.497, 19.852], [10.109, 1.491, 19.806], [1.569, 8.927, 23.063], [1.569, 5.148, 21.672], [3.593, 0.171, 14.175], [5.07, 10.395, 21.667], [8.57, 3.672, 23.056], [0.327, 3.784, 19.354], [8.571, 5.146, 21.67], [1.875, 2.322, 17.204], [8.68, 7.266, 19.106], [3.321, 2.38, 23.426], [3.325, 7.631, 23.435], [5.102, 3.484, 17.511], [6.82, 6.26, 21.961], [3.426, 1.125, 19.63], [2.383, 1.038, 15.364], [1.347, 10.418, 18.474], [5.068, 5.147, 21.671], [6.817, 7.632, 23.43], [6.819, 2.38, 23.424], [3.362, 6.199, 19.885], [6.446, 1.041, 19.504], [5.066, 7.672, 21.475], [9.613, 0.652, 17.153], [5.068, 2.421, 21.47], [10.316, 2.378, 23.429], [1.57, 10.396, 21.67], [3.32, 1.011, 21.955], [1.567, 7.674, 21.48], [3.496, 8.808, 19.822], [8.837, 3.229, 19.463], [8.572, 8.924, 23.061], [2.362, 3.988, 13.669], [3.319, 10.073, 23.483], [1.566, 2.423, 21.473], [5.069, 3.672, 23.056], [10.322, 10.071, 23.486], [10.317, 7.629, 23.438], [3.181, 3.922, 16.952], [10.32, 6.262, 21.964], [1.472, 2.029, 19.184], [1.568, 3.674, 23.058], [6.822, 1.009, 21.955], [3.319, 6.262, 21.963], [7.571, 6.961, 15.388], [1.704, 5.415, 17.452], [6.946, 0.408, 16.726], [10.272, 8.152, 17.554], [6.819, 4.959, 17.71], [4.881, 7.472, 19.44], [5.029, 2.666, 19.361], [6.819, 4.82, 23.484], [6.788, 6.664, 19.812], [8.629, 5.147, 18.634], [5.076, 6.198, 17.776], [1.185, 9.848, 15.803], [10.319, 4.819, 23.486], [3.311, 9.922, 18.304], [3.318, 4.82, 23.486], [2.3, 2.87, 12.036], [9.497, 1.684, 12.168], [1.179, 5.494, 14.52], [0.2, 9.822, 17.261], [5.442, 7.776, 15.411], [3.512, 5.544, 15.624], [3.934, 0.462, 16.667], [9.514, 6.711, 14.898], [6.838, 10.194, 18.422], [3.278, 2.957, 15.139], [5.431, 9.159, 18.186], [7.382, 8.797, 14.296], [0.836, 2.379, 14.31], [6.711, 3.719, 19.573], [8.325, 1.535, 16.428], [8.483, 1.848, 14.739], [3.078, 8.045, 16.994], [7.674, 7.086, 17.3], [5.336, 10.011, 15.14], [1.101, 7.021, 16.074], [10.276, 5.794, 13.414], [9.712, 2.603, 13.666], [4.288, 6.906, 16.348]]}, "run_times": ["melt and quench of 2 cells with the learned potential PET-MAD, 64 runs (167 atoms): 2,322 to 6,673 s each on 4 vCPUs (AMD EPYC, Intel Xeon).", "r²SCAN relaxation, 127 runs (167 atoms): 107 to 737 s each on 16 vCPUs (AMD EPYC, Intel Xeon).", "HSE06 single point, 4 runs (167 atoms): 471 to 529 s each on 16 vCPUs (AMD EPYC)."]}